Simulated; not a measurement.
{"step": "AlH3(N(CH3)3)* → AlH2(N(CH3)3)* + H*", "covered_by": "(EtCp)*, 4 in the cell, or 2.5 a nm²", "abbreviations": {"EtCp": "ethylcyclopentadienyl, C7H9"}, "face": "RuAl(100)", "about": "Part of a network of reactions for the thermal atomic layer deposition of RuAl on itself. The slab was cut from the crystal at rev-vdW-DF2's lattice (a = 2.993 Å), and is 8.8 Å thick, with its lowest 57% of atoms held and Al outermost. In rev-vdW-DF2 it had the lowest surface energy of 8 endings of 5 low-index faces that aren't polar, each in its smallest cell, at chemical potentials midway between those of the film's equilibria with its two neighbouring solids. In rev-vdW-DF2's tests of this slab with Cl, CO and an adatom, a finer k-mesh than the energies' moved an energy of adsorption by up to 0.02 eV (0.9%), a wider cell (where the site was the same) by 0.02 eV (0.9%), and more held layers by 0.02 eV (1.2%), where the percentages are of those energies' mean size.", "method": "Plane-wave PAW DFT in our DFT code. rev-vdW-DF2 made the structures and vibrations, from starts that learned potentials proposed, and r²SCAN+rVV10, optB88-vdW and RPBE are single points on those structures. optB88-vdW is close kin to rev-vdW-DF2, so their agreement shows little. RPBE has no dispersion, so it binds large fragments too weakly, to the slab and to each other. A star marks what is adsorbed. Energies are electronic, with no zero-point energy unless they say so. PET-MAD ran with D3 dispersion. The slab is Al72Ru54, with its lowest 72 atoms held, in a cell of 1.61 nm² by 27.5 Å, with a dipole correction. Its k-mesh is 2×2 shifted for structures and 3×3 for energies, which are extrapolated from a Gaussian smearing of 0.2 eV. Each energy had a search for lower electronic states. rev-vdW-DF2's also tested for a magnet, and the other methods have spin only where it found one. In a bond or a structure the slab's atoms are marked (s) and the layer's (l), and z is from the slab's highest atom under the layer alone. Atoms count as bonded within 1.22 times the sum of their covalent radii plus 0.1 Å, and hollows of different stacking aren't told apart. Wavenumbers are with the slab held still, so by the reduced mass the stretch of a bond to one of its atoms is too low, by up to about half where that atom is much the lighter. The layer is held still too, so the stretch of a heavy atom's bond to one of its light atoms can be several times too low. The layer's copies are spectators, and whatever the equation names is added to them. Every structure has that same count, which stay whole on the slab but are arranged anew, and its energy is taken against the layer alone, as its own search arranged it, which needn't be the lowest way. What is added can squeeze the spectators into the rest of a small cell, which can cost more than on a wide face at this coverage. Only a metal atom that is added, bare or in a complex, may bond to spectators, and not if one of its ligands is their like. Any other bond to one counts as another species, and so as another step. Whether such a layer would form, or last at a process's temperature, isn't tested here. Each reactant and product is at its lowest found, in a cell of its own with the whole layer. But AlH3(N(CH3)3)* was sought by landing the free molecule, so a lower form may lie behind a barrier. A path may pass through such a form, and the values still count from the given one.", "the_layer_alone_in_rev-vdW-DF2": {"copies_by_their_bonds": {"C to 1 Al": 4}}, "search": "The learned potential PET-MAD began 18 scans and 40 guesses with the bonds half made, tried tops in 64 further arrangements of the spectators, and refined the lowest. DFT tried 3 of its lowest paths, and a lower one may exist. Moves between sites, of the spectators too, are taken to be faster than the step.", "known_errors": ["Against 15 barriers of small molecules on Ru, Rh, Ir and NiAl, derived from measurements (three are those of functionals that match molecular beams, one of them RPBE), the mean absolute error was 0.41 eV (46% of the mean size) in rev-vdW-DF2, 0.50 (55%) in r²SCAN+rVV10, 0.35 (39%) in optB88-vdW and 0.16 (18%) in RPBE. On average rev-vdW-DF2 put the 7 from the gas 0.56 eV (77%) too low, the 5 splittings on the surface 0.29 eV (31%) too low and the 3 recombinations 0.28 eV (22%) too high. In rev-vdW-DF2, 29 differences between them of over 0.2 eV (0.87 on average) were 58% off, and 86% had the right sign. So rev-vdW-DF2 missed our pass mark (0.2 eV and 25%, with differences under 50% off and 85% right in sign). RPBE met it. Trends between faces are barely tested. No measured case had a halogen, a precursor or a large ligand, or was on Mo or a silicide.", "In all 26 whole reactions that were checked against tabulated enthalpies (of metal halides, carbonyls and RuO₄), all four methods put the way from the gaseous precursor to the film too far uphill, by a mean 1.6 to 1.9 eV a molecule (47% to 57% of the mean size). Their spread doesn't show this error, and how it's shared among the steps is unknown.", "That check is of clean faces. Among spectators only two values were checked, water's binding among O on Ru and CO's barrier to burning among O on Rh (with 0.44 of a layer, against the measured 0.5), and the mean absolute error was 0.18 eV (20% of the mean size) in rev-vdW-DF2, 0.33 (37%) in r²SCAN+rVV10, 0.18 (21%) in optB88-vdW and 0.27 (30%) in RPBE. These are too few for a pass.", "A lower arrangement may exist. A fragment that is no step's reactant has seldom had such a start.", "Of 161 random states and tops on covered faces, a search twice as long from another seed found one lower by over 0.1 eV for 29 (18%), by 1.12 eV at most, and only a higher one for 25. It found one for 1 of the 2 that had none.", "In 14 random cases with no spin in the narrower cells, VASP's r²SCAN+rVV10 gave the saddles' heights over their two ends within 0.008 eV of this program's on average (1.0% of their mean size), and 0.04 eV at worst."], "outcome": "The top is a saddle that was converged on DFT's forces, with a negative curvature along its mode. DFT relaxations from its two sides gave the structures before and after it. Those could stop at 0.05 eV/Å, so either may be a shelf and no true minimum.", "top_above_the_reactants_eV": {"covered": {"rev-vdW-DF2": 1.3, "r²SCAN+rVV10": 1.46, "optB88-vdW": 1.36, "RPBE": 1.2, "range": "0.26 eV, 20% of their mean size (0.16 eV without RPBE)"}, "clean": {"rev-vdW-DF2": 0.88, "r²SCAN+rVV10": 1.01, "optB88-vdW": 0.86, "RPBE": 0.84}}, "top_above_the_free_molecule_eV": {"covered": {"rev-vdW-DF2": -0.15, "r²SCAN+rVV10": -0.39, "optB88-vdW": -0.15, "RPBE": 1.63, "range": "2.02 eV, 348% of their mean size (0.24 eV without RPBE)", "signs": "differ, but only by RPBE's"}, "clean": {"rev-vdW-DF2": -1.23, "r²SCAN+rVV10": -1.32, "optB88-vdW": -1.21, "RPBE": -0.44}}, "rise_of_the_top_from_the_clean_face_eV": {"rev-vdW-DF2": 1.07, "r²SCAN+rVV10": 0.93, "optB88-vdW": 1.06, "RPBE": 2.07, "range": "1.14 eV, 89% of their mean size (0.14 eV without RPBE)", "signs": "agree"}, "rates": {"about": "By transition-state theory, at kT/h over the highest in free energy of the top and the two sides, with no tunnelling, diffusion or count of equivalent paths. Where two fragments meet, a constant is per site, and is to be multiplied by both coverages. The adsorbate's atoms vibrate harmonically on a rigid slab, with imaginary modes and those under 50 cm⁻¹ raised to that, which understates the entropy of what is loosely bound. They leave out the layer's own vibrations and the entropy of its arrangements. The products apart have no energy here, so no rise to them is counted.", "°C": [200, 300, 400], "forward": {"rev-vdW-DF2_zero_point_change_to_the_top_eV": -0.07, "rev-vdW-DF2_prefactor_over_the_top_at_300_°C_per_s": "3.0e+13", "log10_rate_constant_per_s": {"rev-vdW-DF2": [0.3, 2.7, 4.3], "r²SCAN+rVV10": [-1.4, 1.2, 3.1], "optB88-vdW": [-0.3, 2.1, 3.9], "RPBE": [1.4, 3.6, 5.1], "range": [2.8, 2.4, 2.0], "range_without_RPBE": [1.7, 1.5, 1.2]}}, "from_the_gas": {"about": "Of an ideal gas that is trapped at every collision, and then either leaves or takes this step, on 15 sites a nm². It assumes a free way to where the path begins, which may be a ready hole in the layer, so the real chance may be orders of magnitude lower.", "collisions_per_site_and_s_at_10_Pa": [8600.0, 7800.0, 7200.0], "log10_chance_per_collision_if_the_way_in_is_free": {"rev-vdW-DF2": [-4.0, -4.1, -4.2], "r²SCAN+rVV10": [-1.5, -2.0, -2.4], "optB88-vdW": [-4.1, -4.2, -4.2], "RPBE": [-23.0, -19.8, -17.5], "range": [21.5, 17.8, 15.1], "range_without_RPBE": [2.6, 2.2, 1.8]}}}, "in_rev-vdW-DF2": {"apart": {"AlH3(N(CH3)3)*": "Al to 4 Al and 1 Ru; H to 1 Al (×3)", "H*": "H to 1 Ru"}, "along_the_path": {"before": {"eV_against_the_top_on_the_structures_mesh": -1.28, "parting_Al1–H17_Å": 1.78, "bonded": "Al to 4 Al and 1 Ru; H to 1 Al (×3)"}, "top": {"eV_against_the_top_on_the_structures_mesh": 0.0, "parting_Al1–H17_Å": 2.19, "bonded": "Al to 4 Al and 1 Ru; H to 1 Al (×3)"}, "after": {"eV_against_the_top_on_the_structures_mesh": -0.7, "parting_Al1–H17_Å": 2.86, "bonded": "Al to 4 Al; H to 1 Al (×2); H to 1 Ru"}}, "at_the_top": {"bonds_to_the_slab_Å": {"Al1–Al(s)": [2.59, 2.66, 2.8, 3.01], "Al1–Ru(s)": [2.93], "H15–Al(s)": [1.82], "H16–Al(s)": [1.76], "H17–Al(s)": [1.71]}, "own_bonds_Å": {"Al1–N6": 2.33, "C2–N6": 1.48, "N6–C7": 1.48, "N6–C11": 1.48, "Al1–H15": 1.81, "Al1–H16": 1.7}, "bader_charge_e": -1.0, "bader_charges_e": {"Al1": 1.36, "C2": 0.29, "N6": -1.07, "C7": 0.29, "C11": 0.29}, "work_function_eV": {"the_layer_alone": 3.54, "with_it": 3.13}, "wavenumbers_cm-1": "997i 69 75 92 109 167 180 220 244 259 279 289 318 417 419 467 601 679 795 820 988 988 1035 1061 1078 1083 1176 1194 1229 1236 1292 1388 1390 1417 1427 1429 1431 1436 1454 1456 1464 1529 2907 2908 2912 3000 3005 3014 3039 3056 3058", "to_the_nearest_spectators_Å": ["H16–H(l) 1.99", "H15–H(l) 2.27", "Al1–H(l) 2.33"], "structure_Å": "Al1 0.00 0.00 1.56; C2 1.38 -0.37 4.35; H3 2.15 0.25 3.88; H4 1.53 -1.42 4.07; H5 1.46 -0.28 5.45; N6 0.04 0.08 3.89; C7 -0.15 1.49 4.29; H8 -0.13 1.58 5.39; H9 0.64 2.12 3.87; H10 -1.13 1.84 3.93; C11 -1.01 -0.73 4.54; H12 -1.99 -0.47 4.11; H13 -0.82 -1.80 4.39; H14 -1.03 -0.53 5.63; H15 -1.78 -0.27 1.71; H16 -0.23 1.69 1.56; H17 1.81 1.00 0.82; Ru(s) -0.14 -0.34 -1.35; Al(s) -0.19 1.90 -0.19; Al(s) 2.05 -0.43 -0.08; Al(s) -2.27 -0.31 -0.04; Al(s) -0.09 -2.52 -0.08; H(l) 1.45 2.62 2.03; H(l) -3.04 1.39 2.62; H(l) -0.08 -2.12 2.54"}}, "notes": ["Some of the clean face's values are from a cell of another width.", "In RPBE the reactant lies above the free molecule at this structure, so barriers and rates from that state mean little there."], "doubts": ["The barrier to getting through the layer from the gas has no estimate here, and may be what limits this step."], "run_times": ["a search for a fragment's layers with the learned potential PET-MAD (302 atoms): 15,722 s on 16 vCPUs (Intel Xeon).", "anneals by molecular dynamics, and relaxations with a learned potential, and not DFT (190 atoms): 72 s on one shared H100.", "relaxations with a learned potential, and not DFT (190 atoms): 4 s on one shared H100.", "rev-vdW-DF2 relaxation of a slab in our DFT code, 5 runs (190 atoms): 545 to 1,588 s each on 16 vCPUs (AMD EPYC, Intel Xeon).", "rev-vdW-DF2 single point on a slab in our DFT code, with a search for lower electronic states, 3 runs (190 atoms): 68 to 1,295 s each on 16 vCPUs (AMD EPYC, Intel Xeon).", "a search for a fragment's poses with the learned potential PET-MAD (143 atoms): 1,242 s on 16 vCPUs (AMD EPYC).", "a search for a step's saddles with the learned potential PET-MAD, 2 runs (143 to 207 atoms): 2,850 to 2,988 s each on 16 vCPUs (Intel Xeon).", "a search for a fragment's poses among spectators with the learned potential PET-MAD (207 atoms): 5,946 s on 16 vCPUs (Intel Xeon).", "rev-vdW-DF2 search for a saddle and its ends in our DFT code, with the learned potential PET-MAD choosing the steps (207 atoms): 1,649 s on 16 vCPUs (AMD EPYC).", "r²SCAN+rVV10 single point on a slab in our DFT code, with a search for lower electronic states (190 atoms): 511 s on 16 vCPUs (Intel Xeon).", "optB88-vdW single point on a slab in our DFT code, with a search for lower electronic states (190 atoms): 79 s on 16 vCPUs (AMD EPYC).", "RPBE single point on a slab in our DFT code, with a search for lower electronic states (190 atoms): 75 s on 16 vCPUs (AMD EPYC).", "rev-vdW-DF2 single point on a slab in our DFT code, with a search for lower electronic states (207 atoms): 217 s on 32 vCPUs (AMD EPYC).", "r²SCAN+rVV10 single point on a slab in our DFT code, with a search for lower electronic states (207 atoms): 169 s on 32 vCPUs (AMD EPYC).", "optB88-vdW single point on a slab in our DFT code, with a search for lower electronic states (207 atoms): 76 s on 32 vCPUs (AMD EPYC).", "RPBE single point on a slab in our DFT code, with a search for lower electronic states (207 atoms): 50 s on 32 vCPUs (AMD EPYC).", "rev-vdW-DF2 force constants of an adsorbate by finite differences in our DFT code, 3 runs (207 atoms): 1,138 to 2,608 s each on 16 vCPUs (AMD EPYC, Intel Xeon)."]}